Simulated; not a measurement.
{"fragment": "Ni(acac)2", "formula": "NiC10H14O4", "covered_by": "Ni*, 36 in the cell, or 21.9 a nm²", "abbreviations": {"acac": "acetylacetonate, C5H7O2"}, "face": "NiAl(110)", "about": "Part of a network of reactions for the thermal atomic layer deposition of NiAl on itself. The slab was cut from the crystal at rev-vdW-DF2's lattice (a = 2.881 Å), and is 6.2 Å thick, with its lowest 50% of atoms held and Al and Ni outermost. In rev-vdW-DF2 it had the lowest surface energy of 8 endings of 5 low-index faces that aren't polar, each in its smallest cell, at chemical potentials midway between those of the film's equilibria with its two neighbouring solids. In rev-vdW-DF2's tests of this slab with Cl, CO and an adatom, a finer k-mesh than the energies' moved an energy of adsorption by up to 0.02 eV (1.2%), a wider cell (where the site was the same) by 0.01 eV (1.1%), and more held layers by 0.04 eV (2.9%), where the percentages are of those energies' mean size.", "method": "Plane-wave PAW DFT in our DFT code. rev-vdW-DF2 made the structures and vibrations, from starts that learned potentials proposed, and r²SCAN+rVV10, optB88-vdW and RPBE are single points on those structures. optB88-vdW is close kin to rev-vdW-DF2, so their agreement shows little. RPBE has no dispersion, so it binds large fragments too weakly, to the slab and to each other. A star marks what is adsorbed. Energies are electronic, with no zero-point energy unless they say so. PET-MAD ran with D3 dispersion. The slab is Al56Ni56, with its lowest 56 atoms held, in a cell of 1.64 nm² by 25 Å, with a dipole correction. Its k-mesh is 2×2 shifted for structures and 3×3 for energies, which are extrapolated from a Gaussian smearing of 0.2 eV. Each energy had a search for lower electronic states. rev-vdW-DF2's also tested for a magnet, and the other methods have spin only where it found one. But r²SCAN+rVV10, which favours magnets, was tried with spin on this layer in any case. In a bond or a structure the slab's atoms are marked (s) and the layer's (l), and z is from the slab's highest atom under the layer alone. Atoms count as bonded within 1.22 times the sum of their covalent radii plus 0.1 Å, and hollows of different stacking aren't told apart. Wavenumbers are with the slab held still, so by the reduced mass the stretch of a bond to one of its atoms is too low, by up to about half where that atom is much the lighter. The layer is held still too, so the stretch of a heavy atom's bond to one of its light atoms can be several times too low. The layer serves as the surface. Its atoms stay near their places in the lowest arrangement found in which all touch the slab, and none of the slab's moves by over about 1.8 Å. Each energy is taken against that layer alone. Whatever the equation names is added to the whole layer. Whether such a layer would form, or last at a process's temperature, isn't tested here.", "the_layer_alone_in_rev-vdW-DF2": {"copies_by_their_bonds": {"Ni to 2 Al and 1 Ni": 16, "Ni to 2 Al and 2 Ni": 6, "Ni to 1 Al": 6, "Ni to 1 Al and 2 Ni": 4, "Ni to 1 Ni": 4}, "contacts_of_bonding_length_between_copies": {"Ni–Ni": 108}}, "known_errors": ["Against 9 binding energies of H, O and small molecules on Ru, Rh and Ir, derived from measurements, the mean absolute error was 0.33 eV (29% of the mean size) in rev-vdW-DF2, 0.49 (43%) in r²SCAN+rVV10, 0.33 (29%) in optB88-vdW and 0.29 (25%) in RPBE. In rev-vdW-DF2, all of them were too strong. RPBE's error is mostly that of NH₃ and two alkanes, which it binds too weakly or not at all. In rev-vdW-DF2, 7 differences between them of over 0.2 eV (0.61 on average) were 25% off, and 100% had the right sign. So rev-vdW-DF2 missed our pass mark (0.2 eV and 25%, with differences under 50% off and 85% right in sign). Trends between faces are barely tested. No measured case had a halogen, a precursor or a large ligand, or was on Mo or a compound.", "In all 26 whole reactions that were checked against tabulated enthalpies (of metal halides, carbonyls and RuO₄), all four methods put the way from the gaseous precursor to the film too far uphill, by a mean 1.6 to 1.9 eV a molecule (47% to 57% of the mean size). Their spread doesn't show this error, and how it's shared among the steps is unknown.", "That check is of clean faces. Among spectators only two values were checked, water's binding among O on Ru and CO's barrier to burning among O on Rh (with 0.44 of a layer, against the measured 0.5), and the mean absolute error was 0.18 eV (20% of the mean size) in rev-vdW-DF2, 0.33 (37%) in r²SCAN+rVV10, 0.18 (21%) in optB88-vdW and 0.27 (30%) in RPBE. These are too few for a pass.", "A lower arrangement may exist. A fragment that is no step's reactant has seldom had such a start.", "Of 161 random states and tops on covered faces, a search twice as long from another seed found one lower by over 0.1 eV for 29 (18%), by 1.12 eV at most, and only a higher one for 25. It found one for 1 of the 2 that had none.", "In 14 random cases with no spin in the narrower cells, VASP's r²SCAN+rVV10 gave the saddles' heights over their two ends within 0.008 eV of this program's on average (1.0% of their mean size), and 0.04 eV at worst."], "search": "The learned potential PET-MAD relaxed 112 starts, and then 96 changes to the lowest. The starts brought the free molecule down onto the layer, so a lower form may lie behind a barrier. Another learned potential relaxed the lowest again, with more starts. DFT relaxed 4 of the proposed structures.", "reaction": "Ni(acac)2(g) → Ni(acac)2*", "its_energy_eV": {"covered": {"rev-vdW-DF2": -3.12, "r²SCAN+rVV10": -3.41, "optB88-vdW": -3.28, "RPBE": -0.34, "range": "3.07 eV, 121% of their mean size (0.29 eV without RPBE)", "signs": "agree"}, "clean": {"rev-vdW-DF2": -1.77, "r²SCAN+rVV10": -2.35, "optB88-vdW": -2.03, "RPBE": 0.06}}, "rise_from_the_clean_face_eV": {"rev-vdW-DF2": -1.35, "r²SCAN+rVV10": -1.06, "optB88-vdW": -1.25, "RPBE": -0.41, "range": "0.94 eV, 92% of their mean size (0.29 eV without RPBE)", "signs": "agree"}, "in_rev-vdW-DF2": {"bonded": "Ni to 2 Ni; C to 1 Ni (×4); O to 1 Ni (×2)", "bonded_on_the_clean_face": "Ni to 2 Al and 2 Ni; O to 1 Al (×2)", "bonds_to_the_slab_Å": {"Ni1–Ni(l)": [2.73, 2.73], "C8–Ni(l)": [2.05], "C10–Ni(l)": [2.07], "O15–Ni(l)": [1.97], "C22–Ni(l)": [2.05], "C24–Ni(l)": [2.07], "O29–Ni(l)": [1.97]}, "own_bonds_Å": {"C2–C6": 1.5, "Ni1–O7": 1.86, "C6–O7": 1.27, "C6–C8": 1.43, "C8–C10": 1.43, "C10–C11": 1.51, "Ni1–O15": 1.86, "C10–O15": 1.36, "C16–C20": 1.5, "Ni1–O21": 1.86, "C20–O21": 1.27, "C20–C22": 1.43, "C22–C24": 1.43, "C24–C25": 1.51, "Ni1–O29": 1.86, "C24–O29": 1.36}, "bader_charge_e": -0.36, "bader_charges_e": {"Ni1": 1.0, "C2": 0.01, "C6": 0.77, "O7": -1.08, "C8": -0.12, "C10": 0.49, "C11": 0.03, "O15": -1.02, "C16": 0.01, "C20": 0.77, "O21": -1.08, "C22": -0.12, "C24": 0.49, "C25": 0.03, "O29": -1.02}, "work_function_eV": {"the_layer_alone": 5.33, "with_it": 4.27}, "wavenumbers_cm-1": "56 61 64 87 98 106 110 115 125 163 170 174 204 211 212 229 249 254 266 272 293 317 324 332 361 390 418 433 451 484 486 569 584 589 649 668 669 803 803 859 864 911 914 978 982 997 998 998 999 1005 1006 1127 1130 1215 1218 1270 1273 1336 1336 1349 1349 1388 1390 1405 1405 1408 1410 1419 1420 1438 1443 1467 1470 2920 2923 2927 2928 2984 2984 2991 2993 3030 3031 3035 3036 3066 3068", "moment_of_the_cell_μB": {"the_layer_alone": 5.74, "with_it": 0}, "structure_Å": "Ni1 0.00 0.00 4.55; C2 4.08 -0.59 5.11; H3 4.13 -0.76 6.20; H4 4.09 -1.57 4.61; H5 4.96 -0.01 4.79; C6 2.81 0.13 4.79; O7 1.75 -0.59 4.79; C8 2.82 1.54 4.59; H9 3.76 2.06 4.81; C10 1.65 2.35 4.48; C11 1.66 3.79 4.92; H12 2.64 4.25 4.73; H13 1.45 3.82 6.00; H14 0.89 4.37 4.40; O15 0.40 1.82 4.48; C16 -4.08 0.58 5.11; H17 -4.09 1.57 4.62; H18 -4.13 0.76 6.20; H19 -4.96 0.01 4.80; C20 -2.81 -0.13 4.80; O21 -1.75 0.59 4.80; C22 -2.82 -1.54 4.59; H23 -3.76 -2.06 4.81; C24 -1.64 -2.35 4.47; C25 -1.66 -3.79 4.92; H26 -0.89 -4.37 4.39; H27 -1.45 -3.83 6.00; H28 -2.64 -4.25 4.73; O29 -0.39 -1.82 4.48; Ni(l) 0.13 -1.88 2.58; Ni(l) -0.13 1.88 2.58; Ni(l) 2.44 1.92 2.61; Ni(l) -2.44 -1.92 2.61"}, "notes": ["Ni(acac)2* is bound differently on the clean face (Ni to 2 Al and 2 Ni; O to 1 Al (×2)), so the two faces' values are of unlike states."], "doubts": ["Some of these results are doubtful; see the notes after them."], "notes_on_the_results": {"doubts": ["Ni(acac)2* has a moment in r²SCAN+rVV10 that differs from rev-vdW-DF2's by over 2 μB, so that energy may include the slab's own magnetism.", "Ni(acac)2* had the program's warning on its electronic state: unconfirmed nonmagnetic state.", "The layer alone has a moment in r²SCAN+rVV10 and RPBE that differs from rev-vdW-DF2's by over 2 μB, so that energy may include the slab's own magnetism.", "The layer alone had the program's warning on its electronic state: unconfirmed state."]}, "run_times": ["a search for a fragment's layers with the learned potential PET-MAD (151 atoms): 4,336 s on 16 vCPUs (AMD EPYC).", "anneals by molecular dynamics, and relaxations with a learned potential, and not DFT (148 atoms): 65 s on one shared H100.", "relaxations with a learned potential, and not DFT, 2 runs (148 to 177 atoms): 2 to 58 s each on one shared H100.", "rev-vdW-DF2 relaxation of a slab in our DFT code, 8 runs (148 to 177 atoms): 333 to 999 s each on 16 vCPUs (AMD EPYC).", "rev-vdW-DF2 single point on a slab in our DFT code, with a search for lower electronic states, 3 runs (148 to 177 atoms): 835 to 2,004 s each on 32 vCPUs (AMD EPYC, Intel Xeon).", "a search for a fragment's poses with the learned potential PET-MAD (177 atoms): 3,005 s on 16 vCPUs (AMD EPYC).", "r²SCAN+rVV10 single point on a slab in our DFT code, with a search for lower electronic states, 2 runs (148 to 177 atoms): 1,137 to 1,228 s each on 32 vCPUs (AMD EPYC, Intel Xeon).", "optB88-vdW single point on a slab in our DFT code, with a search for lower electronic states (148 atoms): 463 s on 32 vCPUs (AMD EPYC).", "RPBE single point on a slab in our DFT code, with a search for lower electronic states (148 atoms): 381 s on 32 vCPUs (AMD EPYC).", "rev-vdW-DF2 single point on a slab in our DFT code, with a search for lower electronic states (148 atoms): 469 s on 16 vCPUs (AMD EPYC).", "a run of our DFT code that needed more memory (177 atoms): 460 s on 16 vCPUs (Intel Xeon).", "rev-vdW-DF2 force constants of an adsorbate by finite differences in our DFT code, 5 runs (177 atoms): 1,323 to 2,183 s each on 16 vCPUs (AMD EPYC, Intel Xeon).", "r²SCAN+rVV10 single point on a slab in our DFT code, with a search for lower electronic states (177 atoms): 900 s on 16 vCPUs (Intel Xeon).", "optB88-vdW single point on a slab in our DFT code, with a search for lower electronic states (177 atoms): 230 s on 16 vCPUs (Intel Xeon).", "RPBE single point on a slab in our DFT code, with a search for lower electronic states (177 atoms): 351 s on 16 vCPUs (Intel Xeon)."]}